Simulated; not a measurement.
{"formula": "La2Pt6P", "space_group": "C2/m", "property": "optical response and colour of a metal", "method": {"name": "r²SCAN", "program": "dft", "known_error": "In our tests on 21 metals, its reflectance near 633 nm missed the measured one by 4 percentage points in the median, but by 19 to 28 in copper, TiN and AuAl₂, and in an earlier test by 38 in VN."}, "notes": ["The spectrum is that of independent particles, without local fields or spin–orbit coupling. The free electrons' damping isn't calculated, but taken as 0.1 eV. The transitions between bands are smeared by 0.1 eV, and their lifetimes, which would smooth peaks and dips, are left out.", "A reflectance is a flat surface's at normal incidence, and the colour is that of its mirror reflection in daylight. They and ε are means over polarisations. The film is free-standing and has that mean ε, and the sunlight is AM1.5G. The sphere is far smaller than the wavelength, and a value for a range is a mean over photon energy.", "r²SCAN misplaces the f levels of La, so the transitions from or to them are unreliable.", "The lowest plasmon is taken as the first energy at which ε₁ rises through zero with an ε₂ under 2, or under 5 if that zero is sharp. The strongest peak of energy loss can lie far higher. Over 8 eV ε₁ often grazes zero, so the plasmon can be many eV wide, and another zero could have counted. Its energy hasn't been tested against measurement."], "values": {"unscreened_plasma_energy_of_free_electrons_eV": 3.36, "least_unscreened_plasma_energy_over_polarisations_eV": 2.94, "polarisation_of_plasmon_and_onset": "in the direction in which the crystal conducts best", "lowest_plasmon_eV": 12.51, "interband_onset_eV": null, "reflectance_percent": {"450 nm": 46, "550 nm": 51, "633 nm": 55, "650 nm": 56}, "permittivity_at_633_nm": {"ε1": -1.2, "ε2": 21}, "interband_ε2": {"0.5 eV": 57, "0.75 eV": 45, "1 eV": 40, "1.25 eV": 33, "1.5 eV": 27, "2 eV": 20, "3 eV": 13, "5 eV": 9.9}, "plasmonic_quality_−ε1/ε2_at_633_nm": 0.06, "colour_CIELAB": {"L*": 77, "a*": 1, "b*": 5, "C*": 6}, "sunlight_absorbed_by_an_opaque_piece_percent": 44, "daylight_through_a_10_nm_film_percent": 25, "width_of_hyperbolic_range_eV": 0.0, "absorption_of_a_small_sphere_in_water_um2_per_um3": {"400 to 700 nm": 15, "700 to 1350 nm": 4.7}, "mean_interband_ε2_from_800_to_2500_nm": 39}, "structure": {"cell": {"a": 9.88, "b": 5.698, "c": 6.156, "beta": 104.18}, "sites": [["La", "4i", 0.3633, 0, 0.1577], ["Pt", "4i", 0.1193, 0, 0.703], ["Pt", "8j", 0.1384, 0.2495, 0.3078], ["P", "2a", 0, 0, 0]], "relaxed_in": "r²SCAN", "starting_structure": "a calculated one from the Alexandria database"}, "ground_state": {"method": "r²SCAN", "program": "dft", "energy_above_hull_meV_per_atom": 113, "magnetic_order": "none"}, "notes_on_the_results": {"notes": ["The free electrons' plasma energy is 3.36 eV (3.9 nearly perpendicular to the bc plane, 3.2 along b and 2.9 at 4° from c). The plasmon is given for light polarised in the direction in which the crystal conducts best. That polarisation's ε₁ first rises through zero at 0.85 eV, but with an ε₂ of 43 that is too damped to count as a plasmon. The lowest zero that is sharp, or has little loss, is the plasmon at 12.51 eV.", "For light polarised in the direction in which the crystal conducts best, the ε₂ of the transitions between bands is already over 1 at 0.3 eV, the lowest energy that is looked at, so no onset is given. A clear window, in which it stays under 1 just above the plasmon, is looked for only where the plasmon lies under 5 eV.", "At 633 nm, by axis, ε is −4.9 + 21i along a, 0.15 + 18i perpendicular to the ab plane and 1.2 + 23i along b. Depending on the polarisation, the reflectance runs from 51 to 59%, a contrast of 8 points.", "The absorption of a small sphere of it in water has no strong, clear peak between 0.5 and 5 eV, but rises to 47 μm² per μm³ by 5 eV. The sphere's plasmon needs ε₁ near −3.5 and a small ε₂.", "From 0.42 eV to 2.48 eV, ε₁ is negative for one polarisation and positive for another, and that is the widest of several such stretches. But to count as hyperbolic it has to be larger in size than ε₂ in both, and no such range is 0.05 eV wide. Within that stretch it comes nearest at 1.28 eV, where ε is −9.7 + 30i nearly perpendicular to the ab plane and 11 + 30i along b."]}, "run_times": {"this_property": ["r²SCAN single point with independent-particle optics (9 atoms, 384 k-points, 172 bands, k·p interpolation between the k-points): 8.0 min on 4 vCPUs (Intel Xeon)."]}}